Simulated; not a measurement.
{"material": "amorphous HfSiO₄", "defect": "interstitial Au", "method": "These results are calculated by density functional theory, in the hybrid HSE06 unless a key names another functional. The film is modelled by 6 periodic cells, with no surface, which were chosen from 8 for a low energy, a wide gap and few dangling bonds. First the learned potential PET-MAD-S 1.6 quenched them from the melt at about 70 K/ps, with springs to keep hot anions from pairing. r²SCAN then aged each by keeping whichever of over 100 local disturbances lowered it, and r²SCAN+rVV10 relaxed it to zero stress. Plain r²SCAN then relaxed its atoms once more. Each site is a random hollow of a cell. The film only relaxes about the defect, and isn't melted or annealed with it, so an impurity that was there during growth may be bonded otherwise. The search can move the defect by a bond or more, and to another place at each charge. Our plane-wave PAW DFT code relaxed each charge at fixed volume and spin, first in r²SCAN (500 eV) from distorted starts and from the neighbouring charges' structures, and then in HSE06 (450 eV) from the best of those, at Γ. Spin–orbit coupling and zero-point motion are left out. Charged cells have Kumagai and Oba's correction, and vertical levels that of Gake et al., both in our own code, with the film's dielectric constants from perturbation theory in r²SCAN, at Γ in one to three of its cells.", "known_error": "In our tests, mostly on vacancies, H and main-group guests in oxides and nitrides, a site's thermodynamic level in HSE06 moved by 0.05 eV in VASP at the same structures (root mean square), by 0.2 in a cell four times as large, and by 0.2 with 60% more starts, which moved a mean of six sites by 0.1. Most hardly moved, and a few by 1 eV or more. Those starts moved HSE06's vertical levels by 0.4 eV, and formation energies in both HSE06 and r²SCAN by 0.2, apart from two sites in Si₃N₄. Where we compared them, HSE06's gaps of such cells lay from about 1.5 eV under measured ones (SiO₂ and AlN) to about 1 over (Nb₂O₅), so whether a level near an edge is in a real film's gap isn't settled.", "check_against_measurements": "In HSE06, eleven vertical levels in amorphous oxides were 0.9 eV from measured absorption, photoemission and detrapping energies (root mean square), which misses our bar of 0.6, though an absorption also has the attraction that these leave out. The error in a change was 1.2 eV, against 2.1 for predicting none. HSE06's thermodynamic levels in two silicate glasses failed against redox potentials in melts: under 80% of pairs were in order, and changes were worse than predicting none. A melt compensates each charge and these cells don't, and the errors follow the defect's charge, by about 1 eV for each unit.", "definitions": "A level is the Fermi level at which two relaxed charges are equal in energy, whatever barrier lies between them. A vertical level keeps the atoms of its first charge, and has no attraction between electron and hole. Each method's edges are its own highest filled and lowest empty levels of the same cell with nothing added. They can be tail states, and they and the film's own traps can lie on the miscoordinated atoms that a fast quench leaves. U is the level at which a charge gains an electron less that at which it loses one. It is given only at sites where every carrier is on or beside the defect, and the spin on the Au changes in both steps with no bond between anions made or broken, so its mean needn't be the difference of the mean levels. A carrier counts as spread if under about half of it lies in a sphere of 15 atoms' volume. So small a cell can't hold a shallow, hydrogen-like state. A state with no unpaired electron is spin-restricted. Each method has its own state of each charge, which is the lowest that it found, except that one with a spread carrier has to be 0.7 eV lower to count, and one with a carrier trapped elsewhere 0.5 eV. Charges that weren't tried can be lower, as the film itself can trap further carriers. A bond is any contact within 0.45 Å of the covalent radii's sum that no third atom bridges at over 80°. Formation energies have the Fermi level at the method's own valence edge, and exchange atoms with fcc Au. They leave out what the glass itself gained, where undoing the defect shows a gain. If the Au held all the change, its formal valence would be the charge. An atom's spin or share is that in its Voronoi cell.", "charges_tried": ["+3", "+2", "+1", "0", "−1"], "site": "5 of 6", "place_angstrom": [1.18, 5.78, 1.52], "the_host_cells_atoms_by_number_of_bonds_in_r2scan": {"Hf": {"5": 5, "6": 9, "7": 4}, "O": {"2": 40, "3": 29, "4": 3}, "Si": {"4": 18}}, "structure_before_relaxing_made_from_the_r2scan_host": {"lattice_angstrom": [[11.917, 0.089, -0.048], [0.1, 10.959, -0.023], [-0.044, -0.022, 11.707]], "positions_angstrom": {"Hf1": [8.77, 1.28, 11.3], "Hf2": [3.52, 7.93, 1.06], "Hf3": [5.63, 10.28, 0.23], "Hf4": [7.26, 10.35, 9.0], "Hf5": [11.68, 1.98, 4.82], "Hf6": [3.83, 9.63, 4.35], "Hf7": [6.43, 8.06, 6.2], "Hf8": [4.87, 8.41, 9.19], "Hf9": [7.52, 6.52, 8.94], "Hf10": [10.15, 3.34, 2.2], "Hf11": [7.11, 8.44, 2.9], "Hf12": [7.24, 3.29, 9.19], "Hf13": [11.33, 5.19, 5.19], "Hf14": [0.29, 3.2, 10.49], "Hf15": [1.76, 10.79, 9.39], "Hf16": [8.92, 8.49, 11.28], "Hf17": [0.06, 0.48, 0.44], "Hf18": [10.35, 4.05, 7.98], "O19": [3.36, 3.97, 8.41], "O20": [3.06, 6.53, 9.05], "O21": [10.43, 0.71, 10.25], "O22": [10.52, 1.32, 3.08], "O23": [12.01, 10.23, 8.63], "O24": [5.75, 6.94, 8.07], "O25": [9.33, 9.65, 9.22], "O26": [10.73, 4.71, 10.14], "O27": [1.11, 6.04, 4.98], "O28": [8.04, 8.33, 4.79], "O29": [8.25, 10.84, 2.82], "O30": [1.53, 7.56, 7.08], "O31": [10.36, 8.79, 5.96], "O32": [9.82, 6.41, 4.9], "O33": [5.85, 2.89, 10.71], "O34": [8.52, 4.91, 8.46], "O35": [10.9, 3.3, 6.06], "O36": [6.68, 6.6, 2.67], "O37": [0.69, 7.6, 9.62], "O38": [2.1, 0.93, 7.92], "O39": [6.04, 6.36, 5.38], "O40": [10.88, 8.17, 11.49], "O41": [10.05, 0.55, 7.5], "O42": [5.52, 9.01, 1.8], "O43": [1.62, 1.9, 5.44], "O44": [7.21, 8.32, 9.88], "O45": [6.12, 0.85, 1.35], "O46": [4.07, 4.96, 10.86], "O47": [11.17, 2.48, 0.46], "O48": [8.79, 6.39, 10.75], "O49": [5.72, 9.12, 4.58], "O50": [7.51, 0.25, 7.24], "O51": [1.34, 0.48, 1.91], "O52": [11.59, 3.72, 3.56], "O53": [8.39, 8.41, 1.4], "O54": [8.7, 1.75, 5.4], "O55": [8.72, 2.66, 7.79], "O56": [5.89, 9.38, 7.68], "O57": [8.45, 2.06, 1.49], "O58": [3.17, 10.62, 5.87], "O59": [5.26, 4.59, 3.55], "O60": [1.71, 7.49, 0.34], "O61": [3.64, 10.64, 0.53], "O62": [10.53, 9.63, 3.43], "O63": [11.61, 11.06, 5.31], "O64": [3.98, 2.03, 6.62], "O65": [7.8, 10.4, 11.31], "O66": [11.17, 5.58, 7.12], "O67": [5.84, 3.29, 7.88], "O68": [8.3, 7.44, 7.07], "O69": [1.64, 4.57, 10.28], "O70": [4.63, 8.21, 11.17], "O71": [11.74, 2.81, 8.69], "O72": [3.7, 0.37, 3.22], "O73": [0.91, 9.76, 11.18], "O74": [3.19, 7.84, 5.03], "O75": [5.96, 4.7, 0.99], "O76": [5.39, 10.35, 9.91], "O77": [4.39, 4.5, 6.05], "O78": [10.21, 10.81, 1.0], "O79": [7.63, 1.3, 9.68], "O80": [8.87, 3.71, 3.67], "O81": [2.84, 9.01, 8.9], "O82": [6.82, 2.05, 3.62], "O83": [2.78, 9.19, 2.49], "O84": [6.51, 5.19, 10.09], "O85": [8.66, 3.46, 10.85], "O86": [9.91, 4.9, 1.0], "O87": [6.94, 3.88, 5.46], "O88": [0.75, 8.63, 4.77], "O89": [1.23, 1.33, 10.74], "O90": [4.13, 6.35, 1.94], "Si91": [8.7, 1.27, 6.96], "Si92": [7.29, 1.24, 2.34], "Si93": [7.84, 2.89, 4.58], "Si94": [0.51, 8.15, 11.15], "Si95": [2.66, 1.13, 6.41], "Si96": [5.55, 4.38, 11.16], "Si97": [5.65, 4.84, 5.11], "Si98": [10.5, 10.73, 8.84], "Si99": [9.23, 7.66, 5.71], "Si100": [9.9, 10.86, 2.62], "Si101": [9.46, 4.92, 11.15], "Si102": [11.31, 9.56, 4.89], "Si103": [1.93, 7.63, 8.61], "Si104": [4.38, 3.44, 7.26], "Si105": [5.5, 5.56, 2.29], "Si106": [2.92, 10.8, 1.99], "Si107": [3.04, 4.97, 9.63], "Si108": [1.69, 7.47, 5.45], "Au109": [1.18, 5.78, 1.52]}}, "gap_in_hse06_ev": 5.92, "gap_in_r2scan_ev": 4.71, "levels": [{"charges": "+3/+2", "above_valence_edge_in_hse06_ev": -0.44, "below_conduction_edge_in_hse06_ev": 6.36, "above_valence_edge_in_r2scan_ev": -1.07, "notes_on_hse06": ["Here it lies below the valence edge, so charge +3 is at best metastable."]}, {"charges": "+2/+1", "above_valence_edge_in_hse06_ev": 0.75, "below_conduction_edge_in_hse06_ev": 5.17, "above_valence_edge_in_r2scan_ev": 0.19}, {"charges": "+1/0", "above_valence_edge_in_hse06_ev": 3.62, "below_conduction_edge_in_hse06_ev": 2.3, "above_valence_edge_in_r2scan_ev": 2.64}, {"charges": "0/−1", "above_valence_edge_in_hse06_ev": 2.75, "below_conduction_edge_in_hse06_ev": 3.17, "above_valence_edge_in_r2scan_ev": 1.79}, {"charges": "+1/−1", "above_valence_edge_in_hse06_ev": 3.19, "below_conduction_edge_in_hse06_ev": 2.73, "above_valence_edge_in_r2scan_ev": 2.22}], "vertical_levels": [{"from_charge": "+3", "to_charge": "+2", "above_valence_edge_in_hse06_ev": 0.95, "below_conduction_edge_in_hse06_ev": 4.97}, {"from_charge": "+2", "to_charge": "+3", "above_valence_edge_in_hse06_ev": -1.02, "below_conduction_edge_in_hse06_ev": 6.94, "notes_on_hse06": ["Here it lies within the valence band."]}, {"from_charge": "+2", "to_charge": "+1", "above_valence_edge_in_hse06_ev": 2.54, "below_conduction_edge_in_hse06_ev": 3.38}, {"from_charge": "+1", "to_charge": "+2", "above_valence_edge_in_hse06_ev": -0.6, "below_conduction_edge_in_hse06_ev": 6.52, "notes_on_hse06": ["Here it lies within the valence band."]}, {"from_charge": "0", "to_charge": "+1", "above_valence_edge_in_hse06_ev": 0.99, "below_conduction_edge_in_hse06_ev": 4.93}, {"from_charge": "0", "to_charge": "−1", "above_valence_edge_in_hse06_ev": 4.27, "below_conduction_edge_in_hse06_ev": 1.65}, {"from_charge": "−1", "to_charge": "0", "above_valence_edge_in_hse06_ev": 1.49, "below_conduction_edge_in_hse06_ev": 4.43}], "u_by_charge_in_hse06_ev": {"+2": 1.19, "+1": 2.88, "0": -0.87}, "states_in_hse06": [{"charge": "+3", "unpaired_electrons": 0, "carriers": "on or beside the defect", "formation_energy_in_r2scan_ev": 0.65, "correction_included_in_hse06_ev": 2.4, "bonds_of_the_added_Au": "O at 1.93, O at 1.97, O at 1.97 Å", "other_minima": [{"uncorrected_energy_over_this_in_hse06_ev": -0.34, "unpaired_electrons": 2, "carriers": "some trapped elsewhere in the film"}], "unpaired_electrons_tried_in_either_method": [0, 2], "starts": {"HSE06": 3, "r²SCAN": 23}, "largest_force_ev_per_angstrom": 0.035, "relaxed_positions_of_atoms_that_moved_over_0.15_angstrom": {"Hf2": [3.36, 7.58, 1.07], "Hf3": [5.87, 10.71, 0.34], "Hf4": [7.38, 10.27, 9.03], "Hf5": [11.48, 1.45, 5.53], "Hf6": [3.68, 9.7, 4.38], "Hf7": [6.32, 8.15, 6.28], "Hf10": [10.58, 3.43, 2.14], "Hf11": [6.76, 8.19, 3.02], "Hf13": [10.98, 5.11, 5.17], "Hf14": [0.37, 3.12, 10.35], "Hf16": [8.79, 8.23, 11.56], "Hf17": [0.21, 0.47, 0.4], "O19": [3.55, 4.01, 8.35], "O22": [10.84, 1.37, 3.51], "O23": [12.1, 10.48, 8.49], "O25": [9.4, 9.86, 8.93], "O26": [10.71, 4.55, 10.11], "O27": [1.29, 5.62, 5.09], "O28": [7.89, 8.48, 4.82], "O29": [8.52, 11.19, 2.97], "O31": [10.2, 8.8, 5.98], "O32": [9.56, 6.44, 4.9], "O33": [5.65, 2.86, 10.66], "O35": [10.74, 3.32, 6.05], "O36": [5.27, 6.95, 2.22], "O38": [2.53, 1.04, 8.09], "O39": [6.13, 6.61, 4.92], "O41": [10.19, 0.7, 7.21], "O42": [5.99, 9.57, 1.89], "O43": [1.4, 1.83, 5.8], "O44": [7.34, 8.22, 9.93], "O45": [6.86, 1.28, 1.04], "O47": [11.6, 2.58, 0.56], "O48": [8.75, 6.23, 10.78], "O49": [5.5, 9.12, 4.66], "O51": [1.47, 0.37, 1.83], "O52": [12.02, 4.33, 3.41], "O53": [8.15, 7.89, 1.64], "O54": [8.63, 1.9, 5.45], "O55": [8.77, 2.54, 8.0], "O57": [9.0, 2.28, 1.58], "O60": [1.52, 7.4, 0.4], "O61": [3.94, 11.13, 0.54], "O63": [12.09, 10.51, 5.39], "O64": [3.91, 2.31, 6.29], "O65": [8.07, 10.21, 11.41], "O67": [5.96, 3.08, 7.76], "O69": [1.6, 4.55, 10.04], "O70": [4.34, 8.01, 11.24], "O74": [2.91, 7.83, 4.78], "O75": [5.67, 4.64, 0.99], "O76": [5.55, 10.15, 10.13], "O77": [4.75, 4.76, 6.15], "O78": [10.42, 11.04, 1.17], "O79": [7.51, 1.19, 9.87], "O80": [9.45, 3.89, 3.86], "O82": [7.16, 2.56, 3.45], "O83": [3.08, 9.19, 2.22], "O87": [7.25, 4.26, 5.35], "O88": [0.3, 7.86, 4.66], "O90": [3.29, 5.56, 2.03], "Si92": [7.73, 1.57, 2.36], "Si93": [8.15, 3.19, 4.57], "Si95": [2.74, 1.23, 6.5], "Si96": [5.39, 4.35, 11.11], "Si97": [5.85, 5.04, 5.03], "Si98": [10.58, 10.92, 8.72], "Si99": [9.04, 7.72, 5.7], "Si100": [10.14, 11.05, 2.8], "Si102": [11.28, 9.25, 4.87], "Si104": [4.54, 3.51, 7.16], "Si105": [4.97, 5.34, 2.24], "Si106": [3.11, 10.86, 1.89], "Si108": [1.58, 7.27, 5.43], "Au109": [1.81, 5.12, 3.26]}}, {"charge": "+2", "unpaired_electrons": 1, "carriers": "on or beside the defect", "lowest_of_the_charges_tried_at_fermi_levels": "below 0.75 eV", "formation_energy_in_r2scan_ev": -0.42, "correction_included_in_hse06_ev": 1.25, "bonds_of_the_added_Au": "O at 2.04, O at 2.06, O at 2.25 Å", "atoms_with_most_spin": [{"atom": "Au109", "spin": 0.55}, {"atom": "O53", "spin": 0.22, "from_the_added_atom_angstrom": 2.2, "bonds": "Hf at 2.02, Hf at 2.09, Au at 2.25 Å"}], "other_minima": [{"uncorrected_energy_over_this_in_hse06_ev": 0.2, "unpaired_electrons": 1}], "unpaired_electrons_tried_in_either_method": [1], "starts": {"HSE06": 2, "r²SCAN": 23}, "largest_force_ev_per_angstrom": 0.041, "relaxed_positions_of_atoms_that_moved_over_0.15_angstrom": {"Hf11": [7.1, 8.69, 2.96], "O53": [8.41, 8.15, 1.42], "O75": [5.96, 4.85, 1.0], "O80": [8.8, 3.76, 3.55], "O90": [4.1, 6.49, 1.99], "Au109": [-3.49, 5.89, 2.07]}}, {"charge": "+1", "unpaired_electrons": 0, "carriers": "on or beside the defect", "lowest_of_the_charges_tried_at_fermi_levels": "above 0.75 eV and below 3.19 eV", "formation_energy_in_r2scan_ev": -0.23, "correction_included_in_hse06_ev": 0.49, "bonds_of_the_added_Au": "O at 2.06, O at 2.06 Å", "unpaired_electrons_tried_in_either_method": [0, 2], "starts": {"HSE06": 1, "r²SCAN": 17}, "largest_force_ev_per_angstrom": 0.041, "relaxed_positions_of_atoms_that_moved_over_0.15_angstrom": {"Hf2": [3.28, 7.49, 1.1], "Hf3": [5.75, 10.7, 0.34], "Hf5": [11.85, 2.01, 4.88], "Hf6": [3.61, 9.54, 4.43], "Hf8": [4.87, 8.32, 9.36], "Hf10": [10.5, 3.42, 2.12], "Hf11": [6.75, 8.22, 2.98], "Hf13": [11.01, 5.22, 5.15], "Hf16": [8.75, 8.31, 11.48], "O19": [3.48, 4.0, 8.28], "O22": [10.8, 1.44, 3.11], "O27": [0.78, 6.12, 4.99], "O28": [7.89, 8.54, 4.78], "O29": [8.45, 11.18, 2.92], "O32": [9.59, 6.54, 4.78], "O33": [5.69, 2.9, 10.64], "O36": [5.29, 6.96, 2.24], "O38": [2.28, 1.0, 7.99], "O39": [6.14, 6.56, 5.0], "O40": [10.75, 8.24, 11.47], "O42": [5.94, 9.6, 1.91], "O43": [1.76, 1.88, 5.5], "O44": [7.14, 8.2, 9.96], "O45": [6.71, 1.29, 1.07], "O47": [11.46, 2.55, 0.48], "O49": [5.49, 9.08, 4.63], "O51": [1.34, 0.28, 1.86], "O52": [11.98, 3.82, 3.54], "O53": [8.14, 7.98, 1.57], "O57": [8.86, 2.3, 1.54], "O58": [3.24, 10.58, 6.0], "O60": [1.44, 7.39, 0.45], "O61": [3.83, 11.08, 0.63], "O64": [4.12, 2.08, 6.51], "O65": [7.89, 10.25, 11.39], "O66": [10.83, 5.62, 7.04], "O67": [5.98, 3.29, 7.79], "O69": [1.63, 4.57, 10.05], "O70": [4.29, 7.96, 11.27], "O72": [3.5, 0.29, 3.36], "O74": [3.04, 7.67, 4.98], "O75": [5.75, 4.7, 0.95], "O76": [5.43, 10.18, 10.12], "O77": [4.63, 4.63, 6.02], "O78": [10.27, 10.94, 1.05], "O79": [7.52, 1.22, 9.82], "O80": [9.37, 3.84, 3.87], "O82": [7.08, 2.47, 3.51], "O83": [3.01, 9.09, 2.27], "O87": [7.2, 4.2, 5.38], "O88": [0.79, 8.76, 4.83], "O90": [3.34, 5.52, 1.88], "Si92": [7.63, 1.56, 2.35], "Si93": [8.1, 3.12, 4.61], "Si95": [2.82, 1.14, 6.47], "Si97": [5.82, 4.99, 5.01], "Si99": [9.1, 7.8, 5.62], "Si100": [10.06, 11.04, 2.68], "Si104": [4.54, 3.48, 7.16], "Si105": [4.95, 5.36, 2.19], "Si107": [3.05, 4.98, 9.46], "Si108": [1.53, 7.45, 5.48], "Au109": [1.73, 4.54, 2.7]}}, {"charge": "0", "unpaired_electrons": 1, "carriers": "on or beside the defect", "formation_energy_in_r2scan_ev": 2.41, "bonds_of_the_added_Au": "O at 2.40, Hf at 3.15 Å", "atoms_with_most_spin": [{"atom": "Au109", "spin": 0.64}, {"atom": "O52", "spin": 0.12, "from_the_added_atom_angstrom": 2.4, "bonds": "Hf at 2.08, Hf at 2.18, Hf at 2.25, Au at 2.40 Å"}], "unpaired_electrons_tried_in_either_method": [1], "starts": {"HSE06": 1, "r²SCAN": 20}, "largest_force_ev_per_angstrom": 0.018, "relaxed_positions_of_atoms_that_moved_over_0.15_angstrom": {"O21": [10.42, 0.56, 10.25], "O47": [10.94, 2.35, 0.36], "Au109": [1.23, 4.05, 1.8]}}, {"charge": "−1", "unpaired_electrons": 0, "carriers": "on or beside the defect", "lowest_of_the_charges_tried_at_fermi_levels": "above 3.19 eV", "formation_energy_in_r2scan_ev": 4.21, "correction_included_in_hse06_ev": -0.11, "bonds_of_the_added_Au": "Hf at 2.75, Hf at 2.95 Å", "unpaired_electrons_tried_in_either_method": [0], "starts": {"HSE06": 1, "r²SCAN": 13}, "largest_force_ev_per_angstrom": 0.039, "relaxed_positions_of_atoms_that_moved_over_0.15_angstrom": {"Hf10": [10.31, 3.34, 2.17], "Hf13": [11.4, 5.16, 5.35], "Hf14": [0.34, 3.34, 10.65], "O19": [3.46, 4.06, 8.29], "O21": [10.42, 0.5, 10.26], "O35": [10.95, 3.29, 6.23], "O47": [10.82, 2.31, 0.3], "O52": [11.56, 3.71, 3.77], "O66": [11.23, 5.57, 7.25], "O69": [1.57, 4.66, 9.93], "O71": [11.59, 2.75, 8.92], "Si107": [3.03, 5.03, 9.48], "Au109": [1.18, 3.87, 1.52]}}]}